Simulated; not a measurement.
{"fragment": "O", "formula": "O", "covered_by": "O*, 18 in the cell, or 11.8 a nm²", "face": "TaSi₂(10-12)", "about": "Part of a network of reactions for the thermal atomic layer deposition of TaSi2 on itself. The slab was cut from the crystal at rev-vdW-DF2's lattice (a = 4.800, c = 6.586 Å), and is 7.6 Å thick, with its lowest 52% of atoms held and Si outermost. In rev-vdW-DF2 it had the lowest surface energy of 24 endings of 6 low-index faces that aren't polar, each in its smallest cell, at chemical potentials midway between those of the film's equilibria with its two neighbouring solids. In rev-vdW-DF2's tests of this slab with Cl, CO and an adatom, a finer k-mesh than the energies' moved an energy of adsorption by up to 0.009 eV (0.6%), a wider cell (where the site was the same) by 0.01 eV (0.7%), and more held layers by 0.06 eV (3.8%), where the percentages are of those energies' mean size.", "method": "Plane-wave PAW DFT in our DFT code. rev-vdW-DF2 made the structures and vibrations, from starts that learned potentials proposed, and r²SCAN+rVV10, optB88-vdW and RPBE are single points on those structures. optB88-vdW is close kin to rev-vdW-DF2, so their agreement shows little. RPBE has no dispersion, so it binds large fragments too weakly, to the slab and to each other. A star marks what is adsorbed. Energies are electronic, with no zero-point energy unless they say so. PET-MAD ran with D3 dispersion. The slab is Ta27Si60, with its lowest 45 atoms held, in a cell of 1.53 nm² by 22.5 Å, with a dipole correction. Its k-mesh is 2×2 shifted for structures and 3×3 shifted for energies, which are extrapolated from a Gaussian smearing of 0.2 eV. Each energy had a search for lower electronic states. rev-vdW-DF2's also tested for a magnet, and the other methods have spin only where it found one. In a bond or a structure the slab's atoms are marked (s) and the layer's (l), and z is from the slab's highest atom under the layer alone. Atoms count as bonded within 1.22 times the sum of their covalent radii plus 0.1 Å, and hollows of different stacking aren't told apart. Wavenumbers are with the slab held still, so by the reduced mass the stretch of a bond to one of its atoms is too low, by up to about half where that atom is much the lighter. The layer is held still too, so the stretch of a heavy atom's bond to one of its light atoms can be several times too low. The layer's copies are spectators, and whatever the equation names is added to them. Every structure has that same count, which stay whole on the slab but are arranged anew, and its energy is taken against the layer alone, as its own search arranged it, which needn't be the lowest way. What is added can squeeze the spectators into the rest of a small cell, which can cost more than on a wide face at this coverage. Only a metal atom that is added, bare or in a complex, may bond to spectators, and not if one of its ligands is their like. Any other bond to one counts as another species, and so as another step. Whether such a layer would form, or last at a process's temperature, isn't tested here.", "the_layer_alone_in_rev-vdW-DF2": {"copies_by_their_bonds": {"O to 2 Si": 6, "O to 1 Si and 2 Ta": 6, "O to 2 Si and 1 Ta": 3, "O to 1 Si and 1 Ta": 3}, "copies_under_a_slab_atom": 1, "it_rebuilds_the_face": "It moves atoms of the slab by up to about 1.1 Å."}, "known_errors": ["Against 9 binding energies of H, O and small molecules on Ru, Rh and Ir, derived from measurements, the mean absolute error was 0.33 eV (29% of the mean size) in rev-vdW-DF2, 0.49 (43%) in r²SCAN+rVV10, 0.33 (29%) in optB88-vdW and 0.29 (25%) in RPBE. In rev-vdW-DF2, all of them were too strong. RPBE's error is mostly that of NH₃ and two alkanes, which it binds too weakly or not at all. In rev-vdW-DF2, 7 differences between them of over 0.2 eV (0.61 on average) were 25% off, and 100% had the right sign. So rev-vdW-DF2 missed our pass mark (0.2 eV and 25%, with differences under 50% off and 85% right in sign). Trends between faces are barely tested. No measured case had a halogen, a precursor or a large ligand, or was on Mo or a compound.", "That check is of clean faces. Among spectators only two values were checked, water's binding among O on Ru and CO's barrier to burning among O on Rh (with 0.44 of a layer, against the measured 0.5), and the mean absolute error was 0.18 eV (20% of the mean size) in rev-vdW-DF2, 0.33 (37%) in r²SCAN+rVV10, 0.18 (21%) in optB88-vdW and 0.27 (30%) in RPBE. These are too few for a pass.", "A lower arrangement may exist. A fragment that is no step's reactant has seldom had such a start.", "Of 161 random states and tops on covered faces, a search twice as long from another seed found one lower by over 0.1 eV for 29 (18%), by 1.12 eV at most, and only a higher one for 25. It found one for 1 of the 2 that had none.", "In 14 random cases with no spin in the narrower cells, VASP's r²SCAN+rVV10 gave the saddles' heights over their two ends within 0.008 eV of this program's on average (1.0% of their mean size), and 0.04 eV at worst."], "search": "The learned potential PET-MAD relaxed 118 starts, and then 64 changes to the lowest. Some were set aside, as one of the slab's atoms left its site (1 start). Another learned potential relaxed the lowest again. DFT relaxed 5 of the proposed structures.", "reaction": "H2O(g) → O* + H2(g)", "its_energy_eV": {"covered": {"rev-vdW-DF2": -1.71, "r²SCAN+rVV10": -2.08, "optB88-vdW": -1.75, "RPBE": -1.54, "range": "0.54 eV, 31% of their mean size (0.37 eV without RPBE)", "signs": "agree"}, "clean": {"rev-vdW-DF2": -1.49, "r²SCAN+rVV10": -1.51, "optB88-vdW": -1.65, "RPBE": -1.01}}, "rise_from_the_clean_face_eV": {"rev-vdW-DF2": -0.23, "r²SCAN+rVV10": -0.57, "optB88-vdW": -0.1, "RPBE": -0.52, "range": "0.47 eV, 132% of their mean size (0.47 eV without RPBE)", "signs": "agree"}, "in_rev-vdW-DF2": {"bonded": "O to 2 Si", "bonded_on_the_clean_face": "O to 1 Si and 2 Ta", "bonds_to_the_slab_Å": {"O1–Si(s)": [1.68, 1.72]}, "bader_charge_e": -1.6, "work_function_eV": {"the_layer_alone": 5.5, "with_it": 5.66}, "wavenumbers_cm-1": "259 559 641", "to_the_nearest_spectators_Å": ["O1–O(l) 2.66", "O1–O(l) 2.80", "O1–O(l) 2.85"], "structure_Å": "O1 0.00 0.00 0.96; Si(s) -0.27 -1.36 -0.07; Si(s) -0.35 1.34 0.02; O(l) 1.34 -1.72 -0.57; O(l) 0.36 2.73 0.43; O(l) -1.97 1.58 -0.35"}, "notes_on_the_results": {"doubts": ["O*, with the layer, moves an atom of the slab by about 1.27 Å, so it doesn't simply lie on the face as that was cut.", "O* on the clean face moves an atom of the slab by 0.77 Å, so it doesn't simply lie on the face as that was cut."]}, "run_times": ["a search for a fragment's layers with the learned potential PET-MAD (120 atoms): 5,534 s on 16 vCPUs (AMD EPYC).", "anneals by molecular dynamics, and relaxations with a learned potential, and not DFT (105 atoms): 125 s on one shared H100.", "relaxations with a learned potential, and not DFT, 2 runs (105 to 106 atoms): 2 s each on one shared H100.", "rev-vdW-DF2 relaxation of a slab in our DFT code, 10 runs (105 to 106 atoms): 99 to 433 s each on 16 vCPUs (AMD EPYC, Intel Xeon).", "rev-vdW-DF2 single point on a slab in our DFT code, with a search for lower electronic states, 5 runs (105 to 106 atoms): 42 to 404 s each on 16 vCPUs (AMD EPYC).", "a search for a fragment's poses with the learned potential PET-MAD (88 atoms): 67 s on 16 vCPUs (AMD EPYC).", "a search for a fragment's poses among spectators with the learned potential PET-MAD (106 atoms): 670 s on 16 vCPUs (Intel Xeon).", "r²SCAN+rVV10 single point on a slab in our DFT code, with a search for lower electronic states, 3 runs (105 to 106 atoms): 206 to 290 s each on 16 vCPUs (AMD EPYC, Intel Xeon).", "optB88-vdW single point on a slab in our DFT code, with a search for lower electronic states, 3 runs (105 to 106 atoms): 72 to 234 s each on 16 vCPUs (AMD EPYC, Intel Xeon).", "RPBE single point on a slab in our DFT code, with a search for lower electronic states, 3 runs (105 to 106 atoms): 64 to 96 s each on 16 vCPUs (AMD EPYC).", "rev-vdW-DF2 force constants of an adsorbate by finite differences in our DFT code (106 atoms): 187 s on 16 vCPUs (Intel Xeon)."]}